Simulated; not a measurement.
{"formula": "MnSc2Se4", "space_group": "Fd-3m", "property": "lattice thermal conductivity", "of": {"temperature_K": 600}, "method": {"name": "the phonons' Boltzmann equation with three-phonon, four-phonon and isotope scattering but none by spins, and wave-like tunnelling between branches, on forces from r²SCAN", "program": "The DFT code, phono3py 4.13 and FourPhonon 1.3, with our own scripts for the force constants", "known_error": "In our test of r²SCAN near 300 K on 44 crystals that are bonded in three dimensions, it lay typically 13% above single crystals' measured values and 50% above polycrystals', and one in ten was off by a factor of 2. None of those was a metal or a magnet, or held hydrogen."}, "notes": ["The crystal is taken as perfectly ordered, and any mixing of its elements on one kind of site, as in a solid solution, would usually lower the conductivity, and greatly if their masses differ widely.", "The conductivity is a mean over directions, for the perfect lattice as it is at 0 K, whether or not that survives to this temperature.", "The force constants were fitted to the forces in 22 randomly displaced supercells, with Born charges found by perturbation theory with PBEsol+U, on the crystal as relaxed in that, with a U of 3.9 eV on Mn.", "The strongest bonds set the cubic forces' share, which says little of a loosely held atom.", "The carriers' medians are weighted by the heat that each mode carries, and that of the free path needn't be the product of the other two. These medians follow whichever modes still carry the heat, so more scattering can raise them.", "Branches are counted from the lowest at each wavevector.", "The phonons' mesh has 729 wavevectors, and a listed mode's share of the heat is that of all its equivalent wavevectors together. The modes nearest Γ also stand for the longer waves that the mesh misses, so their shares, and those of the lowest frequencies, depend on the mesh.", "Tunnelling between branches is in the conductivity, and is left out of the shares of the heat and of the medians.", "The grains' walls are taken to scatter every phonon.", "The heat capacity and the diffusivity too are the vibrations' alone.", "Wavevectors q are in the reciprocal axes of the conventional cell.", "The remaining notes are on the crystal's structure and ground state.", "r²SCAN can choose the wrong magnetic order, or give one to a crystal that really has none."], "caution": "The crystal's structure or ground state is in some doubt; see the notes after the results.", "values": {"conductivity_W_per_m_K": 2.9, "isotopically_pure_conductivity_W_per_m_K": 2.9, "conductivity_in_100_nm_grains_W_per_m_K": 1.9, "frequency_below_which_heat_is_carried_in_100_nm_grains_cm-1": {"50%": 47, "90%": 139}, "percent_of_heat_by_the_lowest_three_branches_in_100_nm_grains": 69, "lattice_thermal_diffusivity_mm2_per_s": 1.7, "isochoric_heat_capacity_MJ_per_m3_K": 1.66, "heat_carriers": {"median_free_path_nm": 46, "median_speed_km_per_s": 2.2, "median_lifetime_ps": 17, "percent_of_heat_capacity_that_carries_half_the_heat": 0.75}, "frequency_below_which_heat_is_carried_cm-1": {"50%": 38, "90%": 105}, "percent_of_heat_by_frequency_cm-1": {"0 to 20": 16, "20 to 40": 36, "40 to 60": 25, "60 to 80": 6, "80 to 100": 5, "100 to 120": 4, "120 to 140": 2, "140 to 160": 2, "over 160": 5}, "percent_of_heat_by_branch": {"1": 24, "2": 33, "3": 22, "4": 0, "5": 2, "6": 3, "7 to 42": 15}, "modes_that_carry_the_most_heat": [{"branch": 3, "at": "q = (1/9, 1/9, 1/9)", "equivalent_wavevectors": 8, "frequency_cm-1": 28, "speed_km_per_s": 4.8, "lifetime_ps": 39, "percent_of_heat": 8.2}, {"branch": 3, "at": "q = (1/3, 1/9, 1/9)", "equivalent_wavevectors": 24, "frequency_cm-1": 50, "speed_km_per_s": 4.2, "lifetime_ps": 12, "percent_of_heat": 4.0}, {"branch": 1, "at": "q = (2/9, 0, 0)", "equivalent_wavevectors": 6, "frequency_cm-1": 17, "speed_km_per_s": 2.5, "lifetime_ps": 98, "percent_of_heat": 3.9}, {"branch": 2, "at": "q = (2/9, 0, 0)", "equivalent_wavevectors": 6, "frequency_cm-1": 17, "speed_km_per_s": 2.5, "lifetime_ps": 98, "percent_of_heat": 3.9}, {"branch": 2, "at": "q = (1/9, 1/9, 1/9)", "equivalent_wavevectors": 8, "frequency_cm-1": 12, "speed_km_per_s": 2.1, "lifetime_ps": 92, "percent_of_heat": 3.6}, {"branch": 1, "at": "q = (1/9, 1/9, 1/9)", "equivalent_wavevectors": 8, "frequency_cm-1": 12, "speed_km_per_s": 2.1, "lifetime_ps": 92, "percent_of_heat": 3.6}, {"branch": 3, "at": "q = (2/9, 2/9, 0)", "equivalent_wavevectors": 12, "frequency_cm-1": 43, "speed_km_per_s": 4.3, "lifetime_ps": 18, "percent_of_heat": 3.5}, {"branch": 2, "at": "q = (2/9, 2/9, 0)", "equivalent_wavevectors": 12, "frequency_cm-1": 24, "speed_km_per_s": 2.5, "lifetime_ps": 50, "percent_of_heat": 3.4}], "heat_capacity_weighted_anharmonic_linewidth_percent_of_frequency": 3.0, "cubic_forces_at_classical_thermal_displacements_percent_of_harmonic": 29, "four_phonon_percent_of_heat_carrying_phonons_scattering": 15, "tunnelling_percent_of_conductivity": 9}, "structure": {"origin_choice": 2, "cell": {"a": 11.119}, "sites": [["Mn", "8a", 0.125, 0.125, 0.125], ["Sc", "16d", 0.5, 0.5, 0.5], ["Se", "32e", 0.2564, 0.2564, 0.2564]], "relaxed_in": "r²SCAN", "starting_structure": "a calculated one from the Materials Project"}, "ground_state": {"method": "r²SCAN", "program": "dft", "energy_above_hull_meV_per_atom": 0, "magnetic_order": "antiferromagnetic"}, "notes_on_the_results": {"notes": ["The forces are those of the antiferromagnetic state that was calculated, at 0 K. Its spins then have less symmetry than the crystal, so the fit averages the force constants over their domains, and misses the harmonic forces by 1.0%. Heat that the spins carry is left out, and so is their scattering of phonons. That scattering would lower the lattice's part, above all where the spins are disordered. In our test at 300 K, MnF₂, MnO and MnTe, and NiO and Fe₂O₃ with a U, came out at 0.7 to 1.4 times their measured conductivities, but Cr₂O₃ at 3.4 times.", "The conductivity would be 17% higher without four-phonon scattering, and unchanged in the relaxation-time approximation.", "Our own correction for the longest sound waves, which phono3py's mesh samples poorly, gives 12% of the conductivity.", "Tunnelling isn't calculated again for the mean values without four-phonon scattering, with one isotope of each element and in grains, but is held at 0.26 W/(m K).", "By the fitted force constants, the lowest optical mode at Γ is 70 cm⁻¹, with 71% of its kinetic energy on Se and 29% on Sc; and the lowest mode of the waves that double the cell, at L, is 42 cm⁻¹, moving the atoms mostly across the wavevector, with 71% of its kinetic energy on Se and 22% on Sc.", "A separate calculation of its harmonic spectrum, by frozen waves, found no imaginary mode at its own wavevectors.", "The remaining notes are on the crystal's structure and ground state.", "Without a U, the gap in r²SCAN of a compound with moments on an open d shell can be several times too narrow."]}, "run_times": {"this_property": ["Drawing of randomly displaced supercells: 1 s on 4 vCPUs (Intel Xeon).", "r²SCAN single point, 26 runs (spin-polarised): from 47 s (84 atoms, 4 k-points) to 3.5 min (140 atoms, 2×2×2 k-mesh) on 16 vCPUs (AMD EPYC), summing to 41 min.", "PBEsol+U single point (28 atoms, 18 k-points, spin-polarised): 29 s on 4 vCPUs (AMD EPYC).", "PBEsol+U single point (28 atoms, 64 k-points, spin-polarised): 20 s on 16 vCPUs (AMD EPYC).", "PBEsol+U relaxation (28 atoms, 36 k-points, spin-polarised, 5 steps): 20 s on 16 vCPUs (AMD EPYC).", "PBEsol+U single point with band energies, 2 runs (28 atoms, 64 k-points, spin-polarised): 38 s (bands at 7 k-points) and 1.8 min (bands at 104 k-points) on 16 vCPUs (AMD EPYC).", "PBEsol+U DFPT permittivity and Born charges with their ground state (28 atoms, 36 k-points, 384-point k-mesh for the field's response in a reduced basis, spin-polarised): 25 min on 32 vCPUs (Intel Xeon).", "phono3py and FourPhonon, phonon Boltzmann transport with three-phonon scattering and randomly sampled four-phonon processes, after a fit of force constants to given forces (14 atoms, 729 three-phonon q-points): 91 s on 16 vCPUs (AMD EPYC).", "Together these used 26 vCPU-hours."]}}